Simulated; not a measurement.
{"formula": "CrP2O7", "space_group": "C2", "property": "plasma frequency and Fermi velocity", "method": {"name": "r²SCAN+U (U = 1 eV on Cr)", "program": "The DFT code and BoltzTraP2 26.3.1", "known_error": "In our tests on 28 metals, its plasma frequencies missed the measured ones by 13% in the median and were mostly too high, most of all in the magnets Fe and FeSn, at 1.7 and 2.6 times the measured."}, "notes": ["BoltzTraP2 interpolated the bands from 1583 irreducible k-points. The sums over the Fermi surface are at 300 K, without spin–orbit coupling. The plasma frequency is Drude's, unscreened. All electrons are taken to have one mean free path λ, which isn't calculated. Correlations that make electrons heavier are left out.", "These figures depend on the U, and this method can leave a real Mott insulator metallic.", "These are the figures of the magnetic order that is given, and can change much with that order.", "The remaining notes are on the crystal's structure and ground state.", "r²SCAN+U can choose the wrong magnetic order, or give one to a crystal that really has none."], "caution": "Some of these results are doubtful; see the notes after them.", "structure": {"cell": {"a": 6.456, "b": 7.736, "c": 4.452, "beta": 102.37}, "sites": [["Cr", "2a", 0, 0, 0], ["P", "4c", 0.2031, 0.349, 0.413], ["O", "2b", 0, 0.4364, 0.5], ["O", "4c", 0.1326, 0.8274, 0.2895], ["O", "4c", 0.1394, 0.1743, 0.2707], ["O", "4c", 0.2363, 0.9752, 0.8182]], "relaxed_in": "r²SCAN+U (U = 1 eV on Cr)", "starting_structure": "a calculated one from the Alexandria database"}, "values": {"plasma_frequency_eV": 0.47, "rms_fermi_velocity_1e5_m_per_s": 1.15, "resistivity_times_mean_free_path_1e-16_ohm_m2": 268, "lowest_plasma_frequency_eV": 0.44, "highest_plasma_frequency_eV": 0.51, "resistivity_times_mean_free_path_along_best_axis_1e-16_ohm_m2": 231, "resistivity_times_mean_free_path_along_worst_axis_1e-16_ohm_m2": 295, "spin_polarisation_of_current_percent": 100}, "ground_state": {"method": "r²SCAN+U", "program": "dft", "energy_above_hull_meV_per_atom": 49, "magnetic_order": "ferromagnetic", "kind_of_order_is_decided_in_this_method": false}, "notes_on_the_results": {"notes": ["The plasma frequency is 0.51 eV at 5° from c, 0.45 at 5° from the normal to the bc plane and 0.44 along b, with a root mean square of 0.47.", "The resistivity times λ is 231 × 10⁻¹⁶ Ω m² at 4° from c, 287 at 4° from the normal to the bc plane and 295 along b, with a harmonic mean of 268.", "The mean plasma frequency is 0.47 eV for the majority spin and 0.00 eV for the minority spin, which add in squares. In these sums the two spins have 0.07 and 0.00 states per eV and atom. With one relaxation time, the current's spin polarisation is 100%, in favour of the majority spin.", "In this method it has few carriers, whose number rests on a slight overlap of the bands, so these figures are only rough.", "The remaining notes are on the crystal's structure and ground state.", "Another structure of this formula, one from the Materials Project in space group P2_1, lies 25 meV per atom below the crystal.", "The magnetic order is undecided, since the lowest states are too close to rank with confidence.", "The gap depends on the order: in r²SCAN+U and on the same k-points, another state, with opposed spins and no net moment, has a gap of 0.56 eV.", "The crystal comes out as a metal with its U, which suits insulators: a U favours moments, and an order of charges or orbitals that would open a gap can be missed."]}, "run_times": {"this_property": ["r²SCAN+U single point with band energies, 6 runs (10 atoms, 1,024 k-points, spin-polarised): from 30 s (bands at 191 k-points) to 45 s (bands at 792 k-points) on 16 vCPUs (AMD EPYC), summing to 3.6 min.", "BoltzTraP2, band interpolation and Boltzmann transport, 3 runs (10 atoms): from 3 s (2 bands, 191 irreducible k-points) to 14 s (3 bands, 1,583 irreducible k-points) on 4 vCPUs (AMD EPYC), summing to 21 s.", "Together these used 60 vCPU-minutes."]}}